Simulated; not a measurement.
{"material": "amorphous Ge₃₉Sb₂₅S₂₁Se₁₅", "family": "selector and phase-change alloys", "design": {"base": "Ge", "second": "Se", "second_percent": 15, "third": "S", "third_percent": 21, "fourth": "Sb", "fourth_percent": 25}, "nominal_atomic_percent": {"Ge": 39.0, "S": 21.0, "Sb": 25.0, "Se": 15.0}, "method": "One cell of this glass, which learned potentials quenched from the melt and DFT then relaxed. One cell's values scatter about the glass's. The melts were cooled under a load, which was chosen to bring six trial glasses near their measured densities. So fast a quench leaves more disorder than a real glass has, and the composition may really crystallise or unmix. VASP then calculated the cells in r²SCAN+rVV10 at one k-point, without spin. A cell counts as relaxed if no force is over 0.15 eV/Å. A learned potential proposes how the ions follow a strain or a field, and directions in which it slides are pinned. That can leave one cell's modulus a fifth too high. The moduli are Voigt's averages, an upper bound. Neighbours are counted within 0.4 Å of the sum of their covalent radii but not across four-membered rings, and their means are over the atoms. The mean bond length averages each kind of bond's median. The formation energy is from the elements' crystals and molecules, whose runs had their own cutoff and k-meshes, with no correction. The electrons' responses are plain r²SCAN's. The spectrum is of independent electrons on a finer mesh, with the empty bands raised by HSE06's shift. Tauc's line is fitted where α is 100,000 to 400,000 per cm. The index is at 1550 nm, from that spectrum alone. The index leaves out the defects' absorption, below the Tauc gap or under 0.25 eV in r²SCAN. A nearly gapless cell's index can be a fifth from the others'.", "check_against_measurements": {"summary": "Against measurements on chalcogenide films and glasses, this method's mean error, and its root-mean-square error in a change, were: density 3% low and 4% (32 cases, and 1 with no value); Young's modulus 14% low and 20% (32 cases); index 7% high and 11% (18 cases); dielectric constant κ 4% high and 24% (8 cases, and 2 with no value); Tauc gap 22% low and 29% (27 cases). Over amorphous materials of all sorts, they were 1% high and 2% for 50 bond lengths, and 1% high and 13% for 53 coordination numbers. Between like materials the Tauc gap did no better than predicting no change. There were too few cases to judge dielectric constant κ. No formation energy or thermal conductivity was compared.", "properties": {"density": {"bar": "met", "least_change_taken_as_resolved": "10%"}, "Young's modulus": {"bar": "missed, with an error in a change of 20%, against a bar of 13% and 44% for predicting no change", "least_change_taken_as_resolved": "22%"}, "refractive index": {"bar": "missed, with an error in a change of 11%, against a bar of 3.5% and 22% for predicting no change", "least_change_taken_as_resolved": "13%"}, "mean bond length": {"bar": "missed, with an error in a change of 2.7% among films, against a bar of 2% and 22% for predicting no change", "least_change_taken_as_resolved": "4%"}, "mean coordination number": {"bar": "missed, with an error in a change of 13% (15% among films), against a bar of 10% and 69% for predicting no change", "least_change_taken_as_resolved": "17%"}}, "failed": {"Tauc gap, between like materials": "an error in a change of 29%, against a bar of 9% and 24% for predicting no change"}}, "atoms_in_the_cell": {"Ge": 38, "S": 21, "Sb": 24, "Se": 15}, "density_g_per_cm3": 4.789, "youngs_modulus_gpa": 37.833, "mean_coordination": 3.0, "mean_bond_length_angstrom": 2.52, "formation_energy_ev_per_atom": -0.055, "refractive_index": 4.263, "tauc_gap_ev": 0.543, "bulk_modulus_gpa": 24.412, "shear_modulus_gpa": 15.234, "electronic_dielectric_constant": 14.392, "hse06_gap_between_levels_at_gamma_ev": 0.818, "failures": [], "structure_from_the_learned_potential": {"cubic_cell_side_angstrom": 13.758, "positions_angstrom": {"Ge": [[12.702, 12.392, 2.279], [4.974, 7.64, 0.193], [3.959, 5.334, 10.831], [0.909, 9.677, 3.143], [10.448, 6.285, 7.698], [2.855, 12.251, 4.74], [6.903, 6.251, 5.551], [7.016, 0.201, 11.803], [12.373, 4.142, 10.612], [5.037, 5.379, 13.014], [10.986, 1.41, 5.154], [8.994, 13.567, 10.408], [3.888, 6.898, 7.445], [12.664, 13.668, 6.114], [5.53, 8.157, 4.557], [11.261, 4.235, 3.113], [3.459, 5.039, 3.058], [6.996, 0.685, 3.788], [1.151, 0.782, 5.501], [9.971, 11.933, 3.749], [9.307, 7.97, 3.481], [10.208, 3.076, 11.322], [10.438, 1.86, 13.592], [10.044, 12.005, 8.821], [0.421, 4.05, 12.492], [4.183, 3.597, 4.911], [8.979, 13.75, 5.034], [1.646, 12.507, 12.922], [5.527, 10.211, 6.312], [6.602, 3.801, 5.101], [10.039, 5.856, 13.557], [8.436, 6.981, 1.387], [10.583, 9.701, 9.699], [2.601, 8.132, 9.195], [8.489, 12.252, 6.895], [3.711, 1.518, 11.83], [12.679, 3.919, 6.828], [5.032, 6.873, 2.517]], "S": [[7.288, 2.483, 6.802], [11.554, 8.111, 3.361], [12.56, 6.124, 6.66], [2.068, 6.59, 10.744], [7.591, 2.814, 3.302], [9.706, 1.761, 9.543], [9.118, 6.502, 5.146], [11.63, 1.922, 3.072], [1.845, 7.926, 1.909], [10.547, 12.528, 1.66], [6.87, 4.147, 12.576], [13.331, 5.0, 1.894], [13.391, 10.395, 1.197], [2.142, 11.703, 2.547], [10.062, 3.94, 1.0], [2.035, 0.797, 7.646], [13.383, 3.208, 8.821], [7.936, 10.188, 5.98], [6.888, 5.573, 2.153], [11.407, 6.21, 10.055], [10.584, 3.231, 6.375]], "Sb": [[4.348, 1.49, 0.677], [3.833, 11.513, 0.395], [8.691, 5.313, 11.259], [3.207, 4.272, 7.339], [2.953, 9.034, 12.84], [5.685, 4.487, 8.96], [1.164, 6.269, 3.627], [1.667, 0.258, 10.817], [7.946, 10.248, 3.464], [11.416, 8.906, 1.068], [0.651, 0.412, 1.083], [0.176, 8.69, 8.138], [12.194, 13.615, 8.762], [4.362, 0.924, 4.374], [2.858, 12.424, 8.711], [5.18, 1.184, 7.162], [12.733, 6.545, 13.741], [12.373, 11.37, 4.815], [3.147, 4.063, 0.628], [0.248, 11.36, 9.218], [8.808, 10.933, 12.945], [7.273, 1.652, 0.316], [6.486, 7.094, 8.049], [12.707, 8.273, 10.742]], "Se": [[8.806, 9.034, 11.121], [6.375, 11.685, 12.073], [0.595, 3.252, 5.304], [3.201, 8.006, 5.414], [13.002, 1.787, 13.016], [3.938, 9.709, 10.445], [5.096, 11.43, 4.233], [7.118, 8.712, 0.355], [7.119, 13.194, 1.744], [10.509, 12.764, 12.084], [5.548, 1.334, 10.355], [0.077, 10.949, 11.807], [10.505, 8.742, 7.541], [6.354, 12.682, 7.885], [2.513, 3.399, 10.862]]}}, "structure_relaxed_by_dft": {"cubic_cell_side_angstrom": 13.776, "positions_angstrom": {"Ge": [[12.914, 12.392, 2.289], [4.806, 7.644, 0.129], [3.734, 5.266, 10.759], [0.701, 9.39, 2.881], [10.505, 6.06, 7.897], [2.609, 10.804, 5.239], [6.93, 6.411, 5.508], [7.033, 0.257, 11.773], [12.382, 3.985, 10.593], [4.909, 5.365, 12.909], [11.049, 1.425, 5.102], [9.035, 13.494, 10.407], [3.926, 7.051, 7.356], [12.781, 13.72, 5.967], [5.68, 8.247, 4.276], [11.086, 4.3, 3.083], [3.397, 5.017, 2.982], [7.037, 0.808, 3.855], [1.375, 0.79, 5.58], [10.056, 11.81, 3.808], [9.149, 8.091, 3.336], [10.215, 2.98, 11.328], [10.372, 1.823, 13.674], [10.217, 11.986, 8.797], [0.415, 3.991, 12.52], [4.211, 3.649, 4.84], [9.085, 13.767, 4.98], [1.999, 12.458, 13.619], [5.659, 10.639, 7.054], [6.624, 3.981, 5.033], [10.02, 5.95, 13.539], [8.307, 7.018, 1.269], [10.551, 9.681, 9.701], [2.519, 8.146, 9.099], [8.662, 12.328, 6.904], [3.675, 1.444, 11.942], [12.747, 3.879, 6.802], [4.973, 6.82, 2.426]], "S": [[7.3, 2.732, 6.818], [11.398, 8.336, 3.179], [12.606, 6.088, 6.752], [1.872, 6.566, 10.571], [7.76, 2.918, 3.374], [9.559, 1.722, 9.538], [9.139, 6.66, 5.05], [11.522, 1.998, 2.993], [1.615, 7.656, 1.581], [10.719, 12.557, 1.767], [6.782, 4.213, 12.37], [13.211, 4.936, 1.828], [13.465, 10.47, 0.951], [2.372, 11.01, 2.933], [9.988, 4.012, 0.947], [2.113, 0.918, 7.829], [13.458, 3.128, 8.781], [7.939, 10.279, 6.095], [6.804, 5.514, 1.97], [11.493, 6.071, 10.121], [10.636, 3.234, 6.343]], "Sb": [[4.443, 1.436, 0.78], [4.435, 11.477, 0.48], [8.819, 5.35, 11.213], [3.145, 4.464, 7.228], [3.006, 9.341, 12.808], [5.548, 4.577, 8.886], [1.0, 6.161, 3.448], [1.664, 13.675, 11.248], [7.723, 10.374, 3.585], [11.399, 9.051, 0.844], [0.876, 0.716, 1.473], [0.071, 8.659, 8.017], [12.323, 13.646, 8.624], [4.279, 0.96, 4.465], [2.968, 12.574, 8.862], [5.26, 1.335, 7.214], [12.722, 6.588, 13.681], [12.543, 11.319, 4.803], [3.132, 3.942, 0.6], [0.331, 11.408, 8.839], [8.793, 11.03, 13.138], [7.35, 1.78, 0.241], [6.494, 7.234, 8.033], [12.77, 8.584, 10.744]], "Se": [[8.791, 9.206, 11.234], [6.294, 11.758, 12.156], [0.604, 3.188, 5.219], [3.357, 8.18, 5.224], [13.225, 1.688, 13.237], [3.948, 9.667, 10.357], [4.882, 11.666, 5.006], [6.965, 8.746, 0.278], [7.3, 13.362, 1.75], [10.452, 12.887, 12.261], [5.45, 1.331, 10.364], [0.051, 10.958, 11.349], [10.224, 8.524, 7.681], [6.598, 12.839, 8.103], [2.392, 3.233, 10.829]]}}, "run_times": ["melt and quench on a learned NEP in LAMMPS, and an anneal on PET-MAD-S 1.6, 6 runs (98 to 102 atoms): 1,167 to 1,665 s each on 4 vCPUs (AMD EPYC).", "r²SCAN+rVV10 relaxation in VASP, 6 runs (98 to 102 atoms): 914 to 2,158 s each on 16 vCPUs (AMD EPYC).", "r²SCAN response to a field in VASP, 2 runs (98 to 102 atoms): 2,520 to 5,733 s each on 16 vCPUs (AMD EPYC).", "r²SCAN+rVV10 force constants in VASP, 2 runs (98 to 102 atoms): 490 to 626 s each on 16 vCPUs (AMD EPYC).", "r²SCAN+rVV10 elastic constants in VASP, 6 runs (98 to 102 atoms): 631 to 1,613 s each on 16 vCPUs (AMD EPYC, Intel Xeon).", "HSE06 levels in VASP, 4 runs (98 to 102 atoms): 174 to 224 s each on 16 vCPUs (AMD EPYC, Intel Xeon).", "r²SCAN optical spectrum in VASP, 4 runs (98 to 102 atoms): 306 to 1,028 s each on 16 vCPUs (AMD EPYC, Intel Xeon).", "r²SCAN response to a field in VASP, with no result, 2 runs: 101 to 136 s each on 16 vCPUs (AMD EPYC)."]}